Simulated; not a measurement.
{"property": "core-level binding energies and their shifts (XPS)", "surface": "bare NiSi(010), in the setting Pnma, whose b is the shortest axis", "species": "GaMe3 (trimethylgallium), after a reaction on the surface. It is split into CH3Ga (bonded to the surface's Ni and Si) and 2 × CH3 (bonded to the surface's Si). Within the adsorbate 2 Ga–C bonds opened. Within the slab 6 Ni–Si bonds opened and 1 Ni–Si and 1 Si–Si bonds formed.", "structure_from": "r²SCAN+rVV10 in our DFT code relaxed it, after a search with a learned potential. That search was for the whole adsorbate and met this product on the way, so other products may lie lower, and the barrier to it wasn't calculated. In that functional it lies at -2.81 eV from the clean slab and the free adsorbate.", "series": ["Core levels of the products of the adsorption of compounds of Ga on bare NiSi(010), in the setting Pnma, whose b is the shortest axis, changing the ligands", "Core levels of the products of the adsorption of the compounds MMe3 on bare NiSi(010), in the setting Pnma, whose b is the shortest axis, changing the central atom M", "Core levels of the products of the adsorption of GaMe3 on bare silicides and aluminides, changing the compound"], "slab": "The slab was cut from the bulk crystal, with 5 atomic layers. The lowest 2 are held at the bulk's places. Here its cell has 40 Ni, 40 Si, Ga, 3 C and 9 H in all, on 1.13 nm², which makes 0.89 of the added species per nm². This five-layer slab takes a (1×2) distortion of up to 0.5 Å, which is calculated and not a measured one, and an adsorbate can change it. The clean face is metastable, as a rearranged form of a slab of 80 atoms lies about 0.1 eV lower in r²SCAN+rVV10.", "definition": "A binding energy is the energy that takes one electron out of that atom's core shell, with the other electrons relaxed and the nuclei held, as in the main line of an X-ray photoelectron spectrum (XPS). It counts from the Fermi level. For a shift from a gas, the clean face's work function is added. A shift is this line less the other, so that a positive one is a higher binding energy. Its initial-state part is the change in the depth of the shell's Kohn–Sham level without a hole, and its final-state part is the rest, which is negative where the hole is better screened. Satellites, multiplets and vibrations are left out.", "method": "Plane-wave PAW DFT in VASP 6.6.1, in r²SCAN, RPBE and PBEsol, all on that one structure, with a cutoff of 450 eV, real-space projectors, Gaussian smearing of 0.15 eV, a shifted 3×3 mesh, and the Coulomb kernel cut off across the vacuum. The PAW files are Ni, Si_GW, Ga_d, C and H. Each energy is the difference of two self-consistent total energies, with and without the hole (ΔSCF). The hole is spherical and has no spin, and the rest of the core is frozen. The runs have no spin. The electron goes to the Fermi level. Our own classical correction, for a charge and its mirror image with the calculated dipole, takes out the repulsion of the hole's periodic images. Charges are Bader's, from critic2, and count the hole's own. They're only a rough guide to a shift, since a hole makes its atom's basin swell, and the border between two atoms of one element moves easily. So a species' gain of Bader electrons overstates what the hole draws from the slab, most of all where its atom is bonded to the surface. A bond here is a distance within about 0.4 Å of the sum of two covalent radii.", "scale": "The calculation gives only differences, so each functional is made to match one measured line of each element, which no shift depends on: Ga 2p3/2 at 1116.4 eV from the Fermi level in gallium (as given by the X-Ray Data Booklet); C 1s at 290.84 eV in CH4 gas (as given by Wang and Chong, 2025); Ni 2p3/2 at 852.8 eV from the Fermi level in NiAl (as given by Hsu et al., 1988); Si 2p3/2 at 107.1 eV in SiH4 gas (our estimate from the 107.3 eV that Ozaki et al., 2016 give for Si 2p, which we take for the doublet's centre).", "known_errors": "Our lab check was on faces of metals, clean and with atoms or small molecules. r²SCAN missed 19 measured shifts of the substrate's own top atoms by 0.07 eV on average, or 20% of their mean size (RPBE by 0.06 eV and PBEsol by 0.06 eV), and by 0.1 at most, and had the right sign in 15 of the 15 of 0.2 eV or more. It missed 34 binding energies by 0.20 eV on average, or 0.05% (RPBE by 0.26 eV and PBEsol by 0.27 eV), and by 0.7 at most. In a change of those from one species or surface to another it missed by 0.29 eV, or 23% of the changes' mean size. That met our own marks. It had no case like this one, with such a species on this sort of substrate, so these values' errors may be larger. The scale of Ga and Ni is set in a metallic crystal, and carries over to other materials less well. On such scales r²SCAN's binding energies of gases were off from measurements by -0.1 to +0.1 eV for Sn, -1.2 to -0.3 eV for Ti, -1.1 to -0.3 eV for Cr, +0.3 to +0.4 eV for Fe and +0.2 to +0.9 eV for Co (at most 0.3%), and no other element was tested. A distance between such a line and another element's has that error too, and shifts between like compounds should be surer. On the molecules by which we chose the PAW files, r²SCAN's shifts differed on average from those of all-electron PySCF, whose whole core relaxes, by 0.04 eV for Ga (2%; 4 molecules; 0.29 eV in the final-state part alone), 0.05 eV for C (1%; 10 molecules; 0.03 eV in the final-state part alone), 0.08 eV for Ni (8%; 3 molecules; 0.23 eV in the final-state part alone) and 0.18 eV for Si (7%; 6 molecules; 0.11 eV in the final-state part alone). In tests on Al, Cu or Ru, a line moved by 0.02 eV on average and 0.07 at most with the holes twice as far apart, at the same coverage (6 holes, in PBEsol); by 0.01 eV on average and 0.02 at most with a finer k-mesh (6 holes, in PBEsol); by 0.04 eV on average and 0.14 at most with a cutoff of 600 eV and exact projectors (6 holes, in r²SCAN). At the top of a tall species the holes' distance moved one by 0.11 eV. No thicker slab of a metal was tested. No shift of a surface species from a free molecule was checked against measurements, and such a one also has the error of the face's vacuum level. The lines are for this coverage, and include the field of the species in the other cells. In three PBEsol tests outside metals, a quarter of the coverage moved a line by 0.14 to 0.37 eV, or 14 to 27% of the species' change to the vacuum level. A line also depends on its structure: bonds 0.02 Å shorter moved one molecule's Hf 4f by 0.22 eV.", "not_calculated": "The lines of 1 further sort of atom in or beside the species.", "substrate": {"about": "Its own lines are of a hole in a supercell of 96 atoms of the bulk crystal, at the slab's calculated lattice. The scales' crystals have lattices of their own, so even a pure metal's line can differ a little from the one that sets its scale.", "binding_energy_eV": {"Ni 2p3/2": {"r²SCAN": 853.74, "RPBE": 853.68, "PBEsol": 853.66}, "Si 2p3/2": {"r²SCAN": 99.57, "RPBE": 99.68, "PBEsol": 99.77}}, "clean_face's_work_function_eV": {"r²SCAN": 4.72, "RPBE": 4.54, "PBEsol": 4.73}, "work_function_with_the_species_in_r²SCAN_eV": 4.32}, "lines": [{"line": "Ga 2p3/2", "atom": "Ga1", "which_is": "Ga in CH3Ga, bonded to C, and to 2 Ni and 2 Si of the surface", "atoms_like_it_with_itself": 1, "bond_lengths_ang": {"C": [1.97], "surface Ni": [2.45, 2.71], "surface Si": [2.5, 2.57]}, "height_over_the_clean_face's_outermost_heavy_atom_ang": 1.5, "binding_energy_eV": {"r²SCAN": 1116.17, "RPBE": 1116.18, "PBEsol": 1116.18}, "shifts": [{"from": "free GaMe3's Ga bonded to 3 C", "eV": {"r²SCAN": -2.27, "RPBE": -2.29, "PBEsol": -2.17}, "initial-state_part_in_r²SCAN_eV": 1.09, "final-state_part_in_r²SCAN_eV": -3.36}], "in_r²SCAN": {"bader_charge_without_and_with_the_hole_e": [0.64, 0.45], "species'_gain_of_bader_electrons_with_the_hole": 1.15, "correction_for_the_hole's_images_already_included_eV": 0.0}}, {"line": "C 1s", "atom": "C2", "which_is": "C in CH3, bonded to 3 H, and to Si of the surface", "atoms_like_it_with_itself": 1, "bond_lengths_ang": {"H": [1.09, 1.09, 1.09], "surface Si": [1.9]}, "height_over_the_clean_face's_outermost_heavy_atom_ang": 1.9, "binding_energy_eV": {"r²SCAN": 283.49, "RPBE": 283.55, "PBEsol": 283.56}, "shifts": [{"from": "free GaMe3's C bonded to 3 H and Ga", "eV": {"r²SCAN": -1.37, "RPBE": -1.47, "PBEsol": -1.38}, "initial-state_part_in_r²SCAN_eV": 1.01, "final-state_part_in_r²SCAN_eV": -2.38}], "in_r²SCAN": {"bader_charge_without_and_with_the_hole_e": [-0.67, -1.42], "species'_gain_of_bader_electrons_with_the_hole": 0.48, "correction_for_the_hole's_images_already_included_eV": -0.02}}, {"line": "C 1s", "atom": "C3", "which_is": "C in CH3, bonded to 3 H, and to Si of the surface", "atoms_like_it_with_itself": 1, "bond_lengths_ang": {"H": [1.09, 1.09, 1.11], "surface Si": [1.9]}, "height_over_the_clean_face's_outermost_heavy_atom_ang": 1.5, "binding_energy_eV": {"r²SCAN": 283.71, "RPBE": 283.74, "PBEsol": 283.75}, "shifts": [{"from": "free GaMe3's C bonded to 3 H and Ga", "eV": {"r²SCAN": -1.15, "RPBE": -1.28, "PBEsol": -1.19}, "initial-state_part_in_r²SCAN_eV": 1.39, "final-state_part_in_r²SCAN_eV": -2.54}], "in_r²SCAN": {"bader_charge_without_and_with_the_hole_e": [-0.71, -1.41], "species'_gain_of_bader_electrons_with_the_hole": 0.44, "correction_for_the_hole's_images_already_included_eV": -0.01}}, {"line": "C 1s", "atom": "C4", "which_is": "C in CH3Ga, bonded to 3 H and Ga", "atoms_like_it_with_itself": 1, "bond_lengths_ang": {"H": [1.09, 1.09, 1.09], "Ga": [1.97]}, "height_over_the_clean_face's_outermost_heavy_atom_ang": 3.5, "binding_energy_eV": {"r²SCAN": 283.49, "RPBE": 283.6, "PBEsol": 283.62}, "shifts": [{"from": "free GaMe3's C bonded to 3 H and Ga", "eV": {"r²SCAN": -1.36, "RPBE": -1.42, "PBEsol": -1.32}, "initial-state_part_in_r²SCAN_eV": 0.86, "final-state_part_in_r²SCAN_eV": -2.22}], "in_r²SCAN": {"bader_charge_without_and_with_the_hole_e": [-0.45, -1.21], "species'_gain_of_bader_electrons_with_the_hole": 0.73, "correction_for_the_hole's_images_already_included_eV": -0.12}}, {"line": "Ni 2p3/2", "atom": "Ni5", "which_is": "surface Ni bonded to 4 Si, and to Ga of the species", "atoms_like_it_with_itself": 1, "bond_lengths_ang": {"Si": [2.23, 2.24, 2.25, 2.26], "species Ga": [2.45]}, "height_over_the_clean_face's_outermost_heavy_atom_ang": -0.1, "binding_energy_eV": {"r²SCAN": 853.17, "RPBE": 853.14, "PBEsol": 853.12}, "shifts": [{"from": "the substrate's own line", "eV": {"r²SCAN": -0.57, "RPBE": -0.54, "PBEsol": -0.54}, "initial-state_part_in_r²SCAN_eV": -0.62, "final-state_part_in_r²SCAN_eV": 0.05}], "in_r²SCAN": {"bader_charge_without_and_with_the_hole_e": [-0.68, -0.26], "correction_for_the_hole's_images_already_included_eV": 0.0}}, {"line": "Si 2p3/2", "atom": "Si6", "which_is": "surface Si bonded to 4 Ni, and to Ga of the species", "atoms_like_it_with_itself": 1, "bond_lengths_ang": {"Ni": [2.25, 2.34, 2.37, 2.4], "species Ga": [2.5]}, "height_over_the_clean_face's_outermost_heavy_atom_ang": 0.1, "binding_energy_eV": {"r²SCAN": 98.96, "RPBE": 99.09, "PBEsol": 99.23}, "shifts": [{"from": "the substrate's own line", "eV": {"r²SCAN": -0.61, "RPBE": -0.59, "PBEsol": -0.54}, "initial-state_part_in_r²SCAN_eV": -0.45, "final-state_part_in_r²SCAN_eV": -0.16}], "in_r²SCAN": {"bader_charge_without_and_with_the_hole_e": [0.27, -0.45], "correction_for_the_hole's_images_already_included_eV": 0.0}}, {"line": "Ni 2p3/2", "atom": "Ni7", "which_is": "surface Ni bonded to 5 Si, and to Ga of the species", "atoms_like_it_with_itself": 1, "bond_lengths_ang": {"Si": [2.27, 2.28, 2.33, 2.35, 2.44], "species Ga": [2.71]}, "height_over_the_clean_face's_outermost_heavy_atom_ang": 0.1, "binding_energy_eV": {"r²SCAN": 853.08, "RPBE": 853.05, "PBEsol": 853.05}, "shifts": [{"from": "the substrate's own line", "eV": {"r²SCAN": -0.66, "RPBE": -0.63, "PBEsol": -0.62}, "initial-state_part_in_r²SCAN_eV": -0.59, "final-state_part_in_r²SCAN_eV": -0.07}], "in_r²SCAN": {"bader_charge_without_and_with_the_hole_e": [-0.48, -0.08], "correction_for_the_hole's_images_already_included_eV": 0.0}}, {"line": "Si 2p3/2", "atom": "Si8", "which_is": "surface Si bonded to 4 Ni and Si, and to C of the species", "atoms_like_it_with_itself": 2, "bond_lengths_ang": {"Ni": [2.29, 2.34, 2.35, 2.4], "Si": [2.52], "species C": [1.9]}, "height_over_the_clean_face's_outermost_heavy_atom_ang": 0.0, "binding_energy_eV": {"r²SCAN": 99.3, "RPBE": 99.38, "PBEsol": 99.48}, "shifts": [{"from": "the substrate's own line", "eV": {"r²SCAN": -0.27, "RPBE": -0.3, "PBEsol": -0.28}, "initial-state_part_in_r²SCAN_eV": -0.4, "final-state_part_in_r²SCAN_eV": 0.13}], "in_r²SCAN": {"bader_charge_without_and_with_the_hole_e": [1.05, 0.1], "range_of_the_like_atoms'_initial-state_shifts_from_this_one_eV": [0.0, 0.07], "correction_for_the_hole's_images_already_included_eV": 0.0}}], "agreement_of_the_functionals": {"shifts_whose_sign_they_agree_on": 8, "shifts_whose_sign_they_disagree_on": 0, "their_mean_span": "0.08 eV, or 8% of the shifts' mean size"}, "clean_face's_top_atoms'_binding_energies_in_r²SCAN_eV": ["Si bonded to 4 Ni and Si, 0.0 Å deep: 98.99", "Ni bonded to 4 Si, 0.0 Å deep: 852.90", "Si bonded to 5 Ni, 0.0 Å deep: 99.49", "Ni bonded to 5 Si, 0.1 Å deep: 852.82", "Ni bonded to 6 Si, 1.4 Å deep: 853.49", "Si bonded to 6 Ni and Si, 1.7 Å deep: 99.35", "Ni bonded to 6 Si, 2.0 Å deep: 853.55"], "structure": {"about": "In Å, with z along the outward normal. The atoms with lines are numbered, and the rest of the species and the slab's nearest atoms follow.", "cell_ang": [[10.179, 0.0, 0.0], [0.0, 11.095, 0.0], [0.0, 0.0, 21.0]], "atoms": ["Ga1 0.00 0.00 0.00", "C2 3.34 0.68 0.40", "C3 3.60 -4.42 0.00", "C4 0.11 -0.35 1.93", "Ni5 1.24 -1.31 -1.66", "Si6 0.36 2.04 -1.40", "Ni7 -1.21 -1.94 -1.46", "Si8 3.04 -5.39 -1.53", "H 2.93 1.68 0.53", "H 4.42 0.73 0.60", "H 2.89 0.01 1.13", "H 0.75 -1.21 2.11", "H -0.89 -0.56 2.31", "H 0.52 0.52 2.45", "H 3.05 -4.73 0.88", "H 3.44 -3.32 -0.06", "H 4.67 -4.60 0.17", "Si 3.03 0.01 -1.35", "Ni 3.85 -2.09 -1.65", "Si 0.51 -3.41 -1.49", "Si 2.27 -2.61 -3.17", "Ni -1.30 3.55 -1.65", "Si -0.34 -0.72 -3.17", "Ni 3.83 -7.53 -1.78", "Si -2.08 0.22 -1.49", "Ni 1.25 -6.91 -1.63", "Ni 1.39 -4.77 -3.08", "Si -2.97 -3.39 -0.93", "Ni 1.40 0.76 -3.11", "Ni -1.13 1.45 -3.19", "Ni 3.92 -4.10 -3.35", "Si -2.79 -2.52 -3.22", "Si 4.82 -6.13 -3.15", "Ni -3.72 -1.36 -1.57", "Si 2.21 2.87 -3.11", "Ni -1.15 -4.07 -3.07", "Si 5.54 -8.95 -1.62", "Ni 1.30 -1.32 -4.79", "Si 2.94 -5.40 -4.86", "Si -0.30 4.85 -3.12", "Ni -1.24 -2.01 -4.84"]}, "run_times": ["the ground state of a slab in VASP, in PBEsol and then RPBE and then r²SCAN (93 atoms): 2,144 s on 16 vCPUs (AMD EPYC).", "a core hole of a slab in VASP, in PBEsol and then RPBE and then r²SCAN, 8 runs (93 atoms): 1,019 to 2,062 s each on 16 vCPUs (AMD EPYC, Intel Xeon)."]}